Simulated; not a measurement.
{"formula": "PdF4", "space_group": "Fdd2", "property": "point defect", "of": {"defect": "interstitial Li"}, "method": {"name": "r²SCAN supercell at one k-point, searched from several starting structures in PBEsol, corrected for its size, and set against HSE06's band edges", "program": "VASP 6.6.1, with our DFT code for the band edges and the permittivity, and pydefect 0.10.1 for the correction"}, "notes": ["Charges from +1 to −3 were calculated, in a supercell of 80 atoms whose images lie 10.8 Å apart. There, at one mean-value k-point, away from Γ, VASP relaxed 16 defect structures with PBEsol, and then, with r²SCAN, the best at each charge that the defect held. A relaxation stops, often at its first step in the second functional, once it is predicted to gain under 4 meV more in the first or 8 meV in the second, and that gain is counted. One that runs out of steps may have up to 50 meV left. The size correction (after Kumagai and Oba) uses a static permittivity of 3.6 to 5.6 by axis.", "Only its likeliest places were calculated, so a lower one may have been missed. Only the nearest neighbours are listed, so longer bonds may be left out. In such a compound of Pd, HSE06's gap may be too wide as well as too narrow, and the levels' depths err with it. The edges' error also passes into the formation energies of charged states, and of those with a shallow or localised carrier.", "The remaining notes are on the crystal's structure and ground state.", "In our tests on compounds of Rh, Ir, Pd, Pt or Au with oxygen or a halogen, the gap in r²SCAN was typically 30 to 50% narrower than HSE06's, which may itself be too wide."], "caution": "Some of these results are doubtful; see the notes after them.", "values": {"host_band_gap_eV": 2.98, "stable_charges": [1, 0], "further_charges_may_be_stable": true, "transition_levels": [{"charges": "+1/0", "above_valence_band_eV": null, "below_conduction_band_eV": null}], "formation_energy_with_fermi_level_at_valence_band_top_eV": {"+1": -1.13, "0": null}, "formation_energy_with_fermi_level_in_mid_gap_eV": 0.36, "growth_for_these_energies": {"chemical_potentials_from_elements_at_0_K_eV": {"Li": -6.04}, "in_equilibrium_with": ["solid PdF₃ from our own calculations", "solid Li₂PdF₆ from the Materials Project"]}, "unpaired_electrons": {"+1": 0, "0": 1}}, "structure": {"cell": {"a": 9.16, "b": 9.426, "c": 5.794}, "sites": [["Pd", "8a", 0, 0, 0], ["F", "16b", 0.1132, 0.0895, 0.7807], ["F", "16b", 0.1144, 0.0915, 0.2589]], "relaxed_in": "r²SCAN", "starting_structure": "a measured one from the Crystallography Open Database"}, "ground_state": {"method": "r²SCAN", "program": "our DFT code", "energy_above_hull_meV_per_atom": 0, "magnetic_order": "none"}, "notes_on_the_results": {"notes": ["Aligned by the mean electrostatic potential, HSE06's valence-band top lies 1.24 eV below r²SCAN's, and its conduction-band bottom 0.51 eV above r²SCAN's, whose gap is 1.23 eV with the supercell's settings. Unless it is said below, a deep level stays put while those edges move, so its depth changes by that edge's shift.", "It isn't known whether the defect can turn negative.", "At a charge of +1, it has 6 F at 1.95 to 2.10 Å. At a charge of 0 the defect has the localised electron. 48% of its orbital is on one Pd, with 20% in all on two F nearby. The Pd's 6 bonds to F, of 1.88 to 2.00 Å, lengthen by between 0.02 and 0.12 Å.", "By these energies the crystal can't form from F₂ at 1000 K and 1 bar (−1.09 eV for F), so the growth that needs the least of that gas is taken, whether or not it is the best. From its element at 0 K, whatever else that would form, it costs 6.04 eV less.", "The following capture's numbers are only for information, and aren't settled, since the energy of one of its two charges isn't. At a charge of 0 the defect can capture a hole from the valence-band top, which frees 1.70 eV. The atoms then move, by 1.4 amu^½ Å in mass-weighted distance, and give 0.32 eV to phonons, so the emission peaks at 1.39 eV. Of that relaxation, 0.06 eV is the correction for the cell's size, mostly for the ions' polarisation beyond it. The motion and its forces are only those within the cell. By the forces that set off that motion, the phonons' mean energy is 53 meV, and so the Huang–Rhys factor is 5.9. That makes the band 0.31 eV wide at half its height in the cold, and 0.35 eV at 300 K. The two states' parabolas cross 1.5 eV up, which is the classical barrier to capture without light. Any error in HSE06's gap passes into these energies.", "At a charge of 0 the electron is loosely trapped. In our tests such ones came out up to 1.1 eV deeper than in HSE06, so that charge's energy and levels aren't settled.", "These numbers aren't settled, and are only for information. With the Fermi level at the valence-band top, the formation energy came out at 0.57 eV at a charge of 0. A localised carrier's energy is from an orbital of the distorted cell without it, and moves with its band edge from r²SCAN to HSE06. Counted from the valence-band top, the runs put the level (+1/0) at 1.70 eV.", "With the Fermi level less than 1.13 eV above the valence-band top its energy is below zero, so it would form until it had pushed the Fermi level back."], "on_the_method": {"known_error": "This sort of defect wasn't checked systematically, but donors' levels deeper than 0.1 eV were 0.4 eV from measured ones on average, and anion vacancies' 0.6 eV; formation energies were 0.5 eV off for Schottky and Frenkel pairs, nearly all in halides, and a like calculation of neutral oxygen vacancies was 0.8 eV off."}}, "run_times": {"this_property": ["Our DFT code, r²SCAN single point (10 atoms, 72 k-points): 7 s on 4 vCPUs (AMD EPYC).", "Our DFT code, HSE06 single point with band energies (10 atoms, 5×5×5 k-mesh, bands at 3 k-points): 62 s on 16 vCPUs (AMD EPYC).", "Our DFT code, r²SCAN single point with band energies (10 atoms, 189 k-points, bands at 4 k-points): 12 s on 4 vCPUs (AMD EPYC).", "Our DFT code, r²SCAN DFPT Γ-point phonons, permittivity and Born charges with their ground state (10 atoms, 6×6×6 k-mesh, further k-points of its own for the field's response): 29 s on 16 vCPUs (AMD EPYC).", "pydefect, finite-size charge corrections, 21 runs: 2 to 3 s each on 4 vCPUs (AMD EPYC), summing to 51 s.", "Its runs, timed or not, include those on the perfect crystal, and any on an element, but not those behind its hull of competing phases."]}}